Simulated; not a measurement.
{"formula": "Sc2Cu2In", "space_group": "P4_2/mnm", "property": "plasma frequency and Fermi velocity", "method": {"name": "r²SCAN", "program": "The DFT code and BoltzTraP2 26.3.1", "known_error": "In our tests on 28 metals, its plasma frequencies missed the measured ones by 13% in the median and were mostly too high, most of all in the magnets Fe and FeSn, at 1.7 and 2.6 times the measured."}, "notes": ["BoltzTraP2 interpolated the bands from 1000 irreducible k-points. The sums over the Fermi surface are at 300 K, without spin–orbit coupling. The plasma frequency is Drude's, unscreened. All electrons are taken to have one mean free path λ, which isn't calculated. Correlations that make electrons heavier are left out."], "structure": {"cell": {"a": 7.215, "c": 6.848}, "sites": [["Sc", "4f", 0.1572, 0.1572, 0], ["Sc", "4g", 0.3178, 0.6822, 0], ["Cu", "8j", 0.3773, 0.3773, 0.2187], ["In", "4d", 0, 0.5, 0.25]], "relaxed_in": "r²SCAN", "starting_structure": "a calculated one from the Open Quantum Materials Database"}, "values": {"plasma_frequency_eV": 3.15, "rms_fermi_velocity_1e5_m_per_s": 3.01, "resistivity_times_mean_free_path_1e-16_ohm_m2": 16.2, "lowest_plasma_frequency_eV": 2.53, "highest_plasma_frequency_eV": 4.12, "resistivity_times_mean_free_path_along_best_axis_1e-16_ohm_m2": 9.78, "resistivity_times_mean_free_path_along_worst_axis_1e-16_ohm_m2": 24.0}, "ground_state": {"method": "r²SCAN", "program": "dft", "energy_above_hull_meV_per_atom": 0, "magnetic_order": "none"}, "notes_on_the_results": {"notes": ["The plasma frequency is 2.53 eV in the ab plane and 4.12 along c, with a root mean square of 3.15. On their own k-mesh, these sums have 0.74 states per eV and atom at the Fermi level.", "The resistivity times λ is 24.0 × 10⁻¹⁶ Ω m² in the ab plane and 9.78 along c, with a harmonic mean of 16.2."]}, "run_times": {"this_property": ["r²SCAN single point with band energies, 10 runs (20 atoms, 128 k-points): from 15 s (bands at 30 k-points) to 2.4 min (bands at 320 k-points) on 16 vCPUs (Intel Xeon), summing to 12 min.", "BoltzTraP2, band interpolation and Boltzmann transport, 5 runs (20 atoms): from 3 s (10 bands, 30 irreducible k-points) to 19 s (12 bands, 1,000 irreducible k-points) on 4 vCPUs (Intel Xeon), summing to 35 s.", "Together these used 3.3 vCPU-hours."]}}